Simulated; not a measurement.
{"formula": "Ru2FeSi", "space_group": "Fm-3m", "property": "surface energy and work function", "of": {"face": "(1 1 1)", "termination": "half a plane of Si, with Ru at 0.85 Å beneath it as cut"}, "method": {"name": "r²SCAN on a slab", "program": "dft", "known_error": "In our r²SCAN tests on four faces of Fe and Ni, work functions were 0.25 to 1.0 eV too low, and Fe's mean surface energy matched measurement; other magnets' are untested."}, "notes": ["Those differ slightly, which adds to the error of any difference between the runs, and can by itself fail a check.", "The slab was started in the crystal's magnetic order, and no other was tried at the face.", "The surface stress is rough: in our test on one face of a metal, it went from 0.8 to 1.9 N/m with the mesh and the thickness.", "The moments are sizes, for each element's outermost atoms, however deep those lie. Each is within a sphere whose radius is about 0.4 of its atom's shortest bond, so a change in that bond at the face changes the value by that alone.", "The cut leaves half of one plane on each side, and a face that ends in a whole plane can have very different values.", "The cut breaks 26.8 Ru–Si (2.54 Å), 20.1 Fe–Si (2.94 Å), 20.1 Ru–Ru (2.94 Å) and 13.4 Ru–Fe (2.54 Å) bonds per nm², for the two new faces together.", "The slab is bare and stoichiometric. A learned potential (PET-OMat) chose its cut and starting positions, from which r²SCAN relaxed it. A reconstruction may have been missed, and no other thickness was tried.", "The remaining notes are on the crystal's structure and ground state.", "r²SCAN can give a metal moments that are too large, or that the real one lacks, and can choose the wrong order."], "values": {"surface_energy_J_per_m2": 2.96, "work_function_eV": 4.71, "tensile_surface_stress_averaged_over_directions_N_per_m": 1.7, "outer_atoms_move_out_from_slab_middle_A": {"Si": -0.28}, "moment_within_spheres_of_topmost_atoms_μB": {"Ru": 0.54, "Fe": 3.12}, "their_moment_within_spheres_in_the_crystal_μB": {"Ru": 0.44, "Fe": 3.21}}, "structure": {"cell": {"a": 5.872}, "sites": [["Ru", "8c", 0.25, 0.25, 0.25], ["Fe", "4a", 0, 0, 0], ["Si", "4b", 0.5, 0.5, 0.5]], "relaxed_in": "r²SCAN", "starting_structure": "a calculated one from the Materials Project", "slab": {"atoms": 32, "thickness_A": 13.6, "surface_cell": {"a": 4.15, "b": 7.19, "gamma": 90.0}}}, "ground_state": {"method": "r²SCAN", "program": "dft", "energy_above_hull_meV_per_atom": 0, "magnetic_order": "ferromagnetic"}, "notes_on_the_results": {"notes": ["Another cut of this face gives 3.0 J/m², as the mean of its two sides."]}, "run_times": {"this_property": ["The learned potential PET-OMat, first guess at the structure, which DFT may not use (4 atoms): 8 s on 4 vCPUs (AMD EPYC).", "The learned potential PET-OMat, screening and relaxations of candidate slabs, 3 runs (at most 96 atoms): from 16 s (1 face) to 38 s (7 faces) on 16 vCPUs (Intel Xeon), summing to 78 s.", "r²SCAN relaxation in a fixed cell, 4 runs (spin-polarised, cell with vacuum): from 21 s (16 atoms, 81 k-points, 5 steps) to 89 s (32 atoms, 54 k-points, 5 steps) on 16 vCPUs (AMD EPYC), summing to 2.9 min.", "r²SCAN single point (20 atoms, 140 k-points, spin-polarised, cell with vacuum): 2.0 min on 16 vCPUs (AMD EPYC).", "r²SCAN single point, 3 runs (4 atoms, spin-polarised): from 59 s (3,920 k-points) to 2.1 min (4,480 k-points) on 4 vCPUs (AMD EPYC), summing to 4.2 min.", "r²SCAN single point, 4 runs (spin-polarised): from 29 s (16 atoms, 196 k-points, cell with vacuum) to 2.1 min (32 atoms, 112 k-points, cell with vacuum) on 16 vCPUs (AMD EPYC), summing to 4.3 min.", "Together these used 3.1 vCPU-hours.", "These runs were for 4 cuts of its faces together."]}}